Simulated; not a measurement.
{"molecule": "OsCp", "what": "How (cyclopentadienyl)osmium ionises, takes up an electron and breaks into ions, in the gas", "formula": "C5H5Os", "ligands": {"Cp": "cyclopentadienyl"}, "about": "Each species is calculated as one molecule in vacuum, in its lowest form found. Molecules are chosen to fill series, and some have never been made.", "series": ["The ions of MCp, in the gas", "The ions of OsX, in the gas", "Ions by the loss of Cp from MCp, in the gas", "Ions by the loss of X from OsX, in the gas"], "method": {"program": "PySCF 2.15.1, with density fitting. Our own code converges most of its orbitals, by direct minimisation, moves the atoms, and does some of its sums in a faster order.", "structures": "Relaxed in ωB97X-D3(BJ) and def2-TZVP (def2-SVP on C and H past 12 atoms), with core potentials beyond Kr, and with diffuse s and p functions for an anion. Differences of its forces gave the harmonic vibrations. Hirshfeld's charges and spins rest on spherical, spin-restricted Hartree–Fock atoms in their ground configurations, with fractional fillings.", "search": "A neutral's shapes, conformers and spins were searched with the learned potential OrbMol-v2, and then with DFT. Each ion was relaxed in its likely spins, first in def2-SVP, from the neutral's structure, from forms that the potential proposed and, with up to 8 atoms, from stretched and bent ones. It's the lowest form that any start reached, even if its bonds changed. Other isomers weren't searched for, and may lie lower.", "energies": "Differences of single points on those structures, with all electrons and scalar relativity (X2C), in x2c-TZVPPall with diffuse s, p and d functions (on H, x2c-TZVPall with a diffuse s). Each electronic state is the lowest found in ωB97X-D3(BJ), and the other methods start from it. Open shells are unrestricted, and so is a singlet where that was found to lower it. The main method is ωB97M-V, whose VV10 term is added after convergence, and B2GP-PLYP is a double hybrid. Each species has the spin that is lowest in ωB97M-V, unless all three other functionals put another lower. PBE0, and r²SCAN more so, tend to spread a hole or an extra electron too widely, which makes such ions too stable. An anion counts only if it holds its electron, in ωB97M-V and at its own structure, since the energy of one that doesn't depends on the basis.", "CCSD(T)": "On BHandHLYP's determinant of the same state, in x2c-QZVPPall with diffuse s to f functions (on H, x2c-TZVPPall with diffuse s and p). The empty orbitals are cut to the natural ones with fillings over about 10⁻⁴, and MP2 adds the rest. The valence is correlated, with the outer core of groups 1 to 12 and the filled d shell of groups 13 and 14. It isn't extrapolated to a complete basis.", "shared_terms": "Every method's value includes the same spin–orbit shift, from two-component X2C with Boettger's screening, in a split-valence basis, with 30% exact and 70% non-collinear Slater exchange, whose spin part is scaled where a transition metal's spin would otherwise change. In tests that scaling itself lowered a state by up to 0.14 eV (2% of an ionisation energy), and which states had it isn't recorded. The shift can also miss much of a degenerate level's lowering, which matters most in small radicals of heavy metals. Adiabatic values and thresholds are for 0 K, with the same unscaled zero-point energies. Vertical ones have none. An affinity is positive where the anion lies below the neutral.", "neutrals_whose_search_was_refined_in_PBE0-D3(BJ)_in_dft": ["OsCp", "Cp"]}, "checks_against_measurements": ["On 24 measured vertical ionisation energies of transition metals' compounds (d⁰ and d¹⁰ halides and oxides, metallocenes and two carbonyls), ωB97M-V is off by a mean of 0.22 eV (2.3%), which passes the limit of 5% that was set beforehand, as do its trends. Its mean signed error is -0.7%, and its largest is 0.64 eV. Its differences between related molecules are 32% off, and 27 of the 30 that are clearly not zero have the right sign. The other methods' mean errors are PBE0-D3(BJ) 3.5% on 24, r²SCAN-D4 4.2% on 24, B2GP-PLYP-D3(BJ) 4.2% on 24, CCSD(T) 1.6% on 16.", "On 23 measured adiabatic ionisation energies of transition metals' compounds (small oxides, carbonyls, Cp compounds and three monofluorides), ωB97M-V is off by a mean of 0.22 eV (2.9%), which passes the limit of 5% that was set beforehand, as do its trends. It had no case like this one, so this counts as unchecked.", "On 36 measured adiabatic electron affinities of transition metals' compounds (mostly oxides and carbonyls, with only two halides), ωB97M-V is off by a mean of 0.20 eV (9.8%), which passes the limit of 12% that was set beforehand, as do its trends. It had no case like this one, so this counts as unchecked.", "On 14 measured vertical detachment energies (two thirds of them of metal halides' closed-shell anions), ωB97M-V is off by a mean of 0.13 eV (2.7%), but that is too few to judge. It gave no value for 1 more. Its mean signed error is -2.0%, and its largest is 0.22 eV. Its differences between related molecules are 17% off, and 5 of the 5 that are clearly not zero have the right sign. The other methods' mean errors are PBE0-D3(BJ) 11.1% on 14, r²SCAN-D4 15.0% on 14, B2GP-PLYP-D3(BJ) 5.4% on 14, CCSD(T) 1.2% on 14.", "On 16 measured thresholds of dissociative ionisation (of halomethanes, three hydrides and three carbonyls), ωB97M-V is off by a mean of 0.25 eV (2.1%), which passes the limit of 3% that was set beforehand, as do its trends. It had no case like this one, so this counts as unchecked.", "Vertical affinities and the other thresholds have no check of their own."], "check_of_the_search": "120 of these molecules, of up to 25 atoms, were drawn at random and calculated again from other starts, with twice the search. Of 63 main-group ones, 59 kept their ionisation energies and adiabatic affinity within 0.05 eV (about 0.5% of an ionisation energy), and in 1 a value changed by over 0.2 eV or only one search found the ion. Of 57 with a transition metal, 54 kept their ionisation energies and adiabatic affinity within 0.05 eV (about 0.5% of an ionisation energy), and in none a value changed by over 0.2 eV or only one search found the ion.", "check_in_a_second_code": "Psi4 1.11 repeated ωB97M-V's single points for 56 small molecules drawn at random, from its own first guess and with no search for the electronic state. Of 99 adiabatic ionisation energies and affinities, 88 agree within 0.02 eV (about 0.2% of an ionisation energy, or 1% of an affinity), and 9 differ by over 0.1 eV. In 8 of those Psi4's total energies are the higher, as they would be if it stopped in a higher state. The median difference is 0.3 meV. ", "doubts": ["Some of these results are doubtful; see the notes after them."], "ionisation": {"vertical_ionisation_energy": {"eV": {"ωB97M-V": 5.96, "PBE0-D3(BJ)": 6.09, "r²SCAN-D4": 6.21, "B2GP-PLYP-D3(BJ)": 6.05, "CCSD(T)": 6.16}, "agreement": "They agree on its sign, and span 0.25 eV (4% of ωB97M-V's).", "of_which_eV": {"spin–orbit": 0.16}}, "adiabatic_ionisation_energy": {"eV": {"ωB97M-V": 6.03, "PBE0-D3(BJ)": 6.13, "r²SCAN-D4": 6.25, "B2GP-PLYP-D3(BJ)": 6.11, "CCSD(T)": 6.22}, "agreement": "They agree on its sign, and span 0.22 eV (4% of ωB97M-V's).", "of_which_eV": {"zero-point": 0.07, "spin–orbit": 0.17}}, "the_ion's_relaxation_from_the_neutral's_structure_in_ωB97M-V_eV": -0.01, "the_orbital_that_is_emptied_in_ωB97M-V": {"percent_on": {"Os 6s": 81, "beyond the free atoms' filled and partly filled shells": 12}, "rms_radius_Å": 1.9, "without_that_electron_it_is_a": "singlet"}}, "attachment": {"vertical_electron_affinity": {"eV": {"ωB97M-V": 0.67, "PBE0-D3(BJ)": 0.69, "r²SCAN-D4": 0.78, "B2GP-PLYP-D3(BJ)": 0.68, "CCSD(T)": 0.67}, "agreement": "They agree on its sign, and span 0.11 eV (16% of ωB97M-V's).", "of_which_eV": {"spin–orbit": 0.05}}, "adiabatic_electron_affinity": {"eV": {"ωB97M-V": 0.73, "PBE0-D3(BJ)": 0.74, "r²SCAN-D4": 0.84, "B2GP-PLYP-D3(BJ)": 0.74, "CCSD(T)": 0.74}, "agreement": "They agree on its sign, and span 0.11 eV (15% of ωB97M-V's).", "of_which_eV": {"zero-point": 0.05, "spin–orbit": -0.02}}, "anion's_vertical_detachment_energy": {"eV": {"ωB97M-V": 0.73, "PBE0-D3(BJ)": 0.76, "r²SCAN-D4": 0.85, "B2GP-PLYP-D3(BJ)": 0.75, "CCSD(T)": 0.73}, "agreement": "They agree on its sign, and span 0.12 eV (16% of ωB97M-V's).", "of_which_eV": {"spin–orbit": -0.05}}, "the_ion's_relaxation_from_the_neutral's_structure_in_ωB97M-V_eV": -0.08, "the_extra_electron's_orbital_in_the_relaxed_anion_in_ωB97M-V": {"percent_on": {"Os 5d": 59, "C 2p": 29, "beyond the free atoms' filled and partly filled shells": 12}, "rms_radius_Å": 1.9, "without_that_electron_it_is_a": "doublet"}}, "breaking": {"a_threshold_is": "The least energy that an electron has to bring, for two parts at rest in their lowest forms. An ion can appear later than that, since no barrier or rate of breaking is calculated, and attachment happens only at the molecule's resonances, which aren't calculated either. A negative threshold means that the step gives out energy. To break a bond into neutrals or an ion pair, an electron usually has to excite the molecule first, which can take several eV more than the energy given. Only the breaks that are listed were calculated, and another, such as one within a ligand or the loss of H2 or HX, may need less.", "breaks": [{"parts": [{"species": "Os", "name": "osmium atom", "spins": {"Os": "quintet", "Os⁺": "sextet", "Os⁻": "quartet"}, "in_ωB97M-V_eV": {"adiabatic ionisation energy": 8.54, "adiabatic electron affinity": 0.75}}, {"species": "Cp", "name": "cyclopentadienyl radical", "spins": {"Cp": "doublet", "Cp⁺": "triplet", "Cp⁻": "singlet"}, "in_ωB97M-V_eV": {"adiabatic ionisation energy": 8.32, "adiabatic electron affinity": 1.78}}], "thresholds": [{"bond dissociation energy at 0 K": "OsCp → Os + Cp", "eV": {"ωB97M-V": 3.05, "PBE0-D3(BJ)": 3.47, "r²SCAN-D4": 3.5, "B2GP-PLYP-D3(BJ)": 3.62, "CCSD(T)": 3.41}, "agreement": "They agree on its sign, and span 0.57 eV (19% of ωB97M-V's).", "of_which_eV": {"zero-point": -0.12, "spin–orbit": 0.02}}, {"dissociative ionisation": "e⁻ + OsCp → Os⁺ + Cp + 2 e⁻", "eV": {"ωB97M-V": 11.59, "PBE0-D3(BJ)": 11.66, "r²SCAN-D4": 11.73, "B2GP-PLYP-D3(BJ)": 12.02, "CCSD(T)": 11.75}, "agreement": "They agree on its sign, and span 0.43 eV (4% of ωB97M-V's).", "of_which_eV": {"zero-point": -0.12, "spin–orbit": 0.05}, "dissociation_energy_of_OsCp⁺_into_these_in_ωB97M-V_eV": 5.56}, {"dissociative ionisation": "e⁻ + OsCp → Os + Cp⁺ + 2 e⁻", "eV": {"ωB97M-V": 11.37, "PBE0-D3(BJ)": 11.72, "r²SCAN-D4": 11.69, "B2GP-PLYP-D3(BJ)": 11.8, "CCSD(T)": 11.8}, "agreement": "They agree on its sign, and span 0.43 eV (4% of ωB97M-V's).", "of_which_eV": {"zero-point": -0.04, "spin–orbit": 0.02}, "dissociation_energy_of_OsCp⁺_into_these_in_ωB97M-V_eV": 5.34}, {"dissociative attachment": "e⁻ + OsCp → Os⁻ + Cp", "eV": {"ωB97M-V": 2.3, "PBE0-D3(BJ)": 2.45, "r²SCAN-D4": 2.33, "B2GP-PLYP-D3(BJ)": 2.73, "CCSD(T)": 2.49}, "agreement": "They agree on its sign, and span 0.43 eV (19% of ωB97M-V's).", "of_which_eV": {"zero-point": -0.12, "spin–orbit": -0.03}, "dissociation_energy_of_OsCp⁻_into_these_in_ωB97M-V_eV": 3.03}, {"dissociative attachment": "e⁻ + OsCp → Os + Cp⁻", "eV": {"ωB97M-V": 1.27, "PBE0-D3(BJ)": 1.74, "r²SCAN-D4": 1.81, "B2GP-PLYP-D3(BJ)": 1.78, "CCSD(T)": 1.6}, "agreement": "They agree on its sign, and span 0.54 eV (43% of ωB97M-V's).", "of_which_eV": {"zero-point": -0.12, "spin–orbit": 0.02}, "dissociation_energy_of_OsCp⁻_into_these_in_ωB97M-V_eV": 2.0}, {"ion pair": "e⁻ + OsCp → Os⁺ + Cp⁻ + e⁻", "eV": {"ωB97M-V": 9.81, "PBE0-D3(BJ)": 9.93, "r²SCAN-D4": 10.04, "B2GP-PLYP-D3(BJ)": 10.18, "CCSD(T)": 9.93}, "agreement": "They agree on its sign, and span 0.37 eV (4% of ωB97M-V's).", "of_which_eV": {"zero-point": -0.12, "spin–orbit": 0.05}}]}], "notes": ["In ωB97M-V the lowest dissociative ionisation here is e⁻ + OsCp → Os + Cp⁺ + 2 e⁻, at 11.37 eV. Another is lower in PBE0-D3(BJ) and CCSD(T).", "In ωB97M-V the lowest dissociative attachment here is e⁻ + OsCp → Os + Cp⁻, at 1.27 eV. It's the lowest in the other methods too."]}, "structures": [{"species": "OsCp", "spin": "doublet", "⟨S²⟩_in_ωB97M-V": 0.75, "in_ωB97X-D3(BJ)": {"parts": [{"part": "Os", "count": 1, "Hirshfeld_charge_e": -0.01, "Hirshfeld_spin": 0.93}, {"part": "Cp", "count": 1, "distances_Å": {"Os–C": [2.12, 2.12, 2.12, 2.12, 2.12]}, "Hirshfeld_charge_e": 0.01, "Hirshfeld_spin": 0.07}], "zero_point_energy_eV": 2.261, "atoms_Å": "Os 0.000 0.000 0.000; C 0.818 1.342 1.422; C -0.365 1.908 0.848; C -1.461 1.033 1.138; C -0.955 -0.075 1.892; C 0.454 0.116 2.068; H 1.814 1.752 1.358; H -0.417 2.821 0.274; H -2.483 1.170 0.820; H -1.529 -0.919 2.242; H 1.127 -0.559 2.574"}}, {"species": "OsCp⁺", "spin": "singlet", "spins_relaxed": ["singlet", "triplet", "quintet"], "starts_relaxed": {"by the learned potential": 26, "by DFT": 4}, "in_ωB97X-D3(BJ)": {"parts": [{"part": "Os", "count": 1, "Hirshfeld_charge_e": 0.58}, {"part": "Cp", "count": 1, "distances_Å": {"Os–C": [2.098, 2.098, 2.098, 2.098, 2.098]}, "Hirshfeld_charge_e": 0.41}], "zero_point_energy_eV": 2.336, "atoms_Å": "Os 0.000 0.000 0.000; C 0.828 1.332 1.394; C -0.360 1.899 0.815; C -1.460 1.021 1.108; C -0.952 -0.089 1.867; C 0.462 0.103 2.044; H 1.824 1.746 1.334; H -0.413 2.815 0.244; H -2.485 1.161 0.795; H -1.528 -0.930 2.225; H 1.134 -0.568 2.558"}}, {"species": "OsCp⁻", "spin": "triplet", "⟨S²⟩_in_ωB97M-V": 2.01, "spins_relaxed": ["singlet", "triplet", "quintet"], "electronic_energies_of_other_low_spins_over_this_one_eV": {"quintet": {"ωB97M-V": 0.1, "PBE0-D3(BJ)": 0.27, "r²SCAN-D4": 0.21, "B2GP-PLYP-D3(BJ)": 0.4}, "singlet": {"ωB97M-V": 0.15, "PBE0-D3(BJ)": 0.12, "r²SCAN-D4": 0.07, "B2GP-PLYP-D3(BJ)": 0.12, "note": "This is a mixture of spins (⟨S²⟩ is 0.92 in ωB97M-V), so the pure singlet's gap may differ much. It's probably about twice as large."}}, "starts_relaxed": {"by the learned potential": 42, "by DFT": 6}, "in_ωB97X-D3(BJ)": {"parts": [{"part": "Os", "count": 1, "Hirshfeld_charge_e": -0.43, "Hirshfeld_spin": 1.73}, {"part": "Cp", "count": 1, "distances_Å": {"Os–C": [2.112, 2.133, 2.137, 2.18, 2.183]}, "Hirshfeld_charge_e": -0.57, "Hirshfeld_spin": 0.27}], "zero_point_energy_eV": 2.207, "atoms_Å": "Os 0.000 0.000 0.000; C 0.186 0.021 2.172; C 0.940 1.085 1.550; C 0.034 1.993 0.889; C -1.267 1.409 0.980; C -1.175 0.197 1.774; H 0.581 -0.763 2.800; H 2.009 1.225 1.638; H 0.294 2.922 0.403; H -2.179 1.818 0.569; H -2.006 -0.437 2.048"}}], "notes_on_the_results": {"doubts": ["ωB97M-V is 0.43 eV from CCSD(T) for e⁻ + OsCp → Os + Cp⁺ + 2 e⁻ (and over 0.35 eV for 1 more threshold), so the main value is unsure.", "CCSD(T) is unsure, since its triples move it by 0.87 eV for e⁻ + OsCp → Os⁺ + Cp + 2 e⁻ (and over 0.6 eV for 3 more thresholds).", "OsCp keeps 2 imaginary modes, of up to 76i cm⁻¹, which pushing the atoms that way didn't remove.", "The quintet of OsCp⁻ lies too close to its triplet to be sure of its spin."]}, "run_times": ["ωB97X-D3(BJ) relaxations of a neutral species, with its vibrations, and its single points in four functionals and with spin–orbit coupling, and its ions at that structure, its Hartree–Fock orbitals and its dipole in small fields, in PySCF (11 atoms): 1,251 s on 8 vCPUs (AMD EPYC).", "CCSD(T) in a quadruple-zeta basis, in PySCF, 6 runs (11 atoms): 311 to 7,855 s each on 16 vCPUs (AMD EPYC).", "search over the ions' shapes, conformers and spins, with the learned potential OrbMol-v2, 2 runs (10 to 11 atoms): 28 to 52 s each on 4 vCPUs (AMD EPYC).", "ωB97X-D3(BJ) relaxations of a cation, with its vibrations, and its single points in four functionals and with spin–orbit coupling, in PySCF (11 atoms): 549 s on 8 vCPUs (AMD EPYC).", "ωB97X-D3(BJ) relaxations of an anion, with its vibrations, and its single points in four functionals and with spin–orbit coupling, in PySCF (11 atoms): 1,767 s on 8 vCPUs (AMD EPYC).", "ωB97X-D3(BJ) relaxations of a neutral species, with its vibrations, and its single points in four functionals and with spin–orbit coupling, and its ions at that structure, its Hartree–Fock orbitals and its dipole in small fields, in PySCF, 2 runs (1 to 10 atoms): 99 to 519 s each on 4 vCPUs (AMD EPYC).", "CCSD(T) in a quadruple-zeta basis, in PySCF, 3 runs (1 atoms): 42 to 84 s each on 4 vCPUs (AMD EPYC).", "ωB97X-D3(BJ) relaxations of a cation, with its vibrations, and its single points in four functionals and with spin–orbit coupling, in PySCF, 2 runs (1 to 10 atoms): 45 to 537 s each on 4 vCPUs (AMD EPYC).", "ωB97X-D3(BJ) relaxations of an anion, with its vibrations, and its single points in four functionals and with spin–orbit coupling, in PySCF, 2 runs (1 to 10 atoms): 73 to 441 s each on 4 vCPUs (AMD EPYC).", "CCSD(T) in a quadruple-zeta basis, in PySCF, 3 runs (10 atoms): 145 to 487 s each on 8 vCPUs (AMD EPYC, Intel Xeon)."]}